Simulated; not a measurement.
{"formula": "ScRu2Ge2", "space_group": "I4/mmm", "property": "Mössbauer parameters", "of": {"nucleus": "99Ru"}, "method": {"name": "r²SCAN", "program": "dft", "known_error": "In our tests its isomer shifts missed 11 measured ones by 0.06 mm/s on average, of a range of 1.9."}, "notes": ["The parameters are for atoms at rest. Velocities are for the γ ray of 89.4 keV. The coupling is eQVzz, for the excited level's tabulated quadrupole moment Q of +231 mb (Stone, IAEA, INDC(NDS)-0833, 2021).", "The isomer shift is against Ru metal, from the density at the nucleus by a straight line that is fitted to the measured shifts of 11 sites. Four of those are complex ions, which we calculated in salts of our own choice. We haven't compared this nucleus's calculated couplings with measured ones."], "values": {"sites": {"Ru": {"isomer_shift_mm_per_s": -0.44, "quadrupole_coupling_mm_per_s": 0.43, "Vzz_1e21_V_per_m2": 5.5, "asymmetry": 0, "Vzz_axis": "along c"}}}, "structure": {"cell": {"a": 4.194, "c": 9.568}, "sites": [["Sc", "2a", 0, 0, 0], ["Ru", "4d", 0, 0.5, 0.25], ["Ge", "4e", 0, 0, 0.3718]], "relaxed_in": "r²SCAN", "starting_structure": "a calculated one from the Open Quantum Materials Database"}, "ground_state": {"method": "r²SCAN", "program": "dft", "energy_above_hull_meV_per_atom": 75, "magnetic_order": "none"}, "notes_on_the_results": {"notes": ["By Löwdin's projections, Ru's d orbitals hold 7.56 electrons, and dxy + dx²−y² − (dxz + dyz)/2 − dz² is −0.16, with z along the axis of Vzz. These counts move charge from anions to cations, so they compare only between sites with like neighbours, and to about 0.03 electron. A positive imbalance makes Vzz more positive, but uneven p orbitals, which aren't counted, often outweigh it."]}, "run_times": {"this_property": ["r²SCAN single point with electric field gradients, 2 runs (5 atoms): 22 s (2,304 k-points) and 48 s (4,800 k-points) on 4 vCPUs (Intel Xeon).", "r²SCAN single point (5 atoms, 1,152 k-points): 22 s on 4 vCPUs (Intel Xeon).", "Together these used 6.1 vCPU-minutes."]}}